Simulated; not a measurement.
{"formula": "AgIn2SbTe2", "space_group": "I-4m2", "property": "Seebeck coefficient against doping and temperature", "of": {"carriers": "holes"}, "method": {"name": "Boltzmann equation at a constant relaxation time, on HSE06's bands with spin–orbit coupling, as our own script fitted them to its levels and r²SCAN's", "program": "The DFT code and BoltzTraP2 26.3.1", "known_error": "In our tests on five undoped semimetals at 300 K, it had the wrong sign in two, and missed the measured coefficients by 8 to 79 μV/K, while it gave another, Fe₂VAl, a false gap of about 1 eV. In later tests with the DFT code on ScAs and WSi₂, whose bands overlap by over 1 eV, it had the right signs, and missed their small coefficients by up to 7 μV/K. In our tests on 16 doped crystals with gaps under 1 eV in r²SCAN, it missed 66 measured coefficients by 20 μV/K in the median, and nine in ten by under 70. Our checks add no k-points between the lines that a note describes, so a value can occasionally be off by several times what they show, above all where many bands cross near an edge, as in a supercell."}, "notes": ["The undoped values hang on the gap, and the coefficient above all on the assumption that electrons and holes have the same relaxation time. At 300 K they hold only for a perfect crystal, since a real one's defects can outnumber so few carriers.", "Each mass is that of one parabolic band with as many holes and the same conductivity or Seebeck coefficient. Those are of the holes alone, and count the undoped crystal's own among them.", "The values without an axis are for grains of all orientations side by side.", "While one sign of carrier conducts, the coefficient depends on how the relaxation time changes with energy, and not on its length. The second set of values has scattering in proportion to the density of states, which in doped crystals missed measurements by more, nearly always falling short, and sometimes had the wrong sign.", "Doping only moves the Fermi level in the static crystal's bands, which is crude at 10²¹ per cm³. Phonon drag and polarons are left out, and whether the crystal can be so doped or so heated isn't calculated.", "The remaining notes are on the crystal's structure and ground state.", "r²SCAN+rVV10 puts Cu's and Ag's filled d levels too high, so such a compound's gap is typically 0.6 to 1.1 eV too narrow, and can close.", "With spin–orbit coupling a gap in r²SCAN+rVV10 is usually too narrow, so it needn't be nearer the real one than the gap without."], "caution": "Some of these results are doubtful; see the notes after them.", "values": {"net_doping_per_cm3": [1e+18, 1e+19, 1e+20, 1e+21], "seebeck_coefficient_microvolt_per_K": {"300 K": [382, 212, 90, 28], "600 K": [207, 319, 156, 54], "900 K": [-79, 285, 206, 79]}, "seebeck_coefficient_with_scattering_by_density_of_states_microvolt_per_K": {"300 K": [260, 108, 50, -3], "600 K": [-294, null, 88, 3], "900 K": [-174, -205, 88, 14]}, "seebeck_coefficient_by_axis_microvolt_per_K": {"a": {"300 K": [379, 212, 90, 34], "600 K": [208, 320, 157, 65], "900 K": [-76, 290, 212, 92]}, "c": {"300 K": [null, null, 90, 14], "600 K": [206, 317, 152, 24], "900 K": [-86, 274, 194, 37]}}, "conductivity_over_relaxation_time_1e18_per_ohm_m_s": {"300 K": [0.076, 0.68, 5.9, 41], "600 K": [0.099, 0.61, 5.6, 40], "900 K": [0.48, 0.65, 5.2, 38]}, "conductivity_over_relaxation_time_by_axis_1e18_per_ohm_m_s": {"a": {"300 K": [0.078, 0.69, 6.0, 45], "600 K": [0.1, 0.62, 5.8, 44], "900 K": [0.49, 0.67, 5.4, 43]}, "c": {"300 K": [null, null, 5.6, 34], "600 K": [0.094, 0.58, 5.3, 31], "900 K": [0.46, 0.61, 4.8, 27]}}, "undoped_seebeck_coefficient_microvolt_per_K": {"300 K": -377, "600 K": -191, "900 K": -132}, "undoped_seebeck_coefficient_with_scattering_by_density_of_states_microvolt_per_K": {"300 K": -472, "600 K": -230, "900 K": -154}, "undoped_seebeck_coefficient_by_axis_microvolt_per_K": {"a": {"300 K": -376, "600 K": -190, "900 K": -130}, "c": {"300 K": null, "600 K": -193, "900 K": -137}}, "undoped_conductivity_over_relaxation_time_1e18_per_ohm_m_s": {"300 K": null, "600 K": 0.13, "900 K": 0.56}, "undoped_conductivity_over_relaxation_time_by_axis_1e18_per_ohm_m_s": {"a": {"300 K": 0.0032, "600 K": 0.14, "900 K": 0.57}, "c": {"300 K": null, "600 K": 0.13, "900 K": 0.54}}, "undoped_carriers_of_each_sign_per_cm3": {"300 K": 4800000000000000.0, "600 K": 2.8e+17, "900 K": 1.5e+18}, "fermi_level_below_the_valence_band_top_eV": {"300 K": [-0.04, 0.03, 0.14, 0.45], "600 K": [-0.16, -0.04, 0.12, 0.43], "900 K": [-0.25, -0.12, 0.08, 0.42]}, "conductivity_mass_in_electron_masses": {"300 K": [0.37, 0.41, 0.48, 0.68], "600 K": [0.46, 0.46, 0.5, 0.71], "900 K": [0.51, 0.51, 0.54, 0.74]}, "seebeck_mass_in_electron_masses": {"300 K": [0.42, 0.49, 0.68, 0.95], "600 K": [0.6, 0.62, 0.69, 0.92], "900 K": [0.69, 0.69, 0.73, 0.92]}, "highest_power_factor_over_relaxation_time_1e10_W_per_m_K2_s": {"300 K": 4.8, "600 K": 14, "900 K": 26}, "doping_at_that_power_factor_per_cm3": {"300 K": 8e+19, "600 K": 2e+20, "900 K": 4e+20}, "seebeck_coefficient_at_that_power_factor_microvolt_per_K": {"300 K": 99, "600 K": 123, "900 K": 124}, "with_a_coefficient_of_at_least_100_microvolt_per_K": {"highest_power_factor_over_relaxation_time_1e10_W_per_m_K2_s": {"300 K": 4.8}, "doping_at_that_power_factor_per_cm3": {"300 K": 8e+19}, "seebeck_coefficient_at_that_power_factor_microvolt_per_K": {"300 K": 101}}, "gap_of_these_bands_eV": 0.28}, "structure": {"cell": {"a": 4.562, "c": 19.532}, "sites": [["Ag", "2a", 0, 0, 0], ["In", "4e", 0, 0, 0.3338], ["Sb", "2c", 0, 0.5, 0.25], ["Te", "4f", 0, 0.5, 0.5804]], "relaxed_in": "r²SCAN+rVV10", "starting_structure": "a calculated one, made by putting other elements into a structure from the Materials Project or the Crystallography Open Database and relaxing it with the learned potential PET-OMat"}, "ground_state": {"method": "r²SCAN+rVV10", "program": "dft", "energy_above_hull_meV_per_atom": 17, "magnetic_order": "none"}, "notes_on_the_results": {"notes": ["The bands are r²SCAN's, corrected by a fit to HSE06's own levels at 52 k-points. Near the edges the fit misses a point that is left out of it by about 13 meV, on average.", "The bands have a gap of 0.28 eV, against a gap of 0.01 eV in r²SCAN with spin–orbit coupling.", "Within 0.3 eV of their top, the valence bands have maxima at Γ (one valley) and at Γ (one valley, 0.07 eV lower).", "The sums count the calculated bands' states within 1.2 eV of the band edges, with BoltzTraP2's limit on the Fermi function's argument (fd._FD_XMAX) set to 60. For the second set, our script finds the mean squared velocity at each energy in bins of 0.005 meV, on up to eight randomly shifted k-meshes.", "BoltzTraP2 interpolated the bands from 314 k-points that symmetry leaves distinct, and misses further points near the edges by about 2 meV. The crystal's lattice planes lie up to 9.8 Å apart, so each k-point near a band edge was put on a line of 12 across the zone, at right angles to those planes. As a check, the sums were repeated with lines of half as many, and with a Fourier series that is smoother from one line to the next, and on a coarser mesh of the interpolated bands, each time with other random shifts. That changes the given tables of Seebeck coefficients and conductivities by 5% or less, with a coefficient's size taken as at least 86 μV/K and at most 500. Any that it changes by over 5%, or doesn't give, is null, as is an axis's coefficient wherever its conductivity is. So is any mass or power factor that rests on one, or itself changes by over 10%, or whose best doping isn't settled.", "The undoped crystal's own electrons and holes change the coefficient by 10 μV/K or more up to 10¹⁸ per cm³ at 600 K and up to 10¹⁹ at 900 K, and the second set's often at heavier doping and lower temperature too. Those values, of which some even have their sign reversed, hang on the gap, and on giving electrons and holes the same relaxation time.", "The highest power factor is sought among the dopings of 10¹⁷ to 10²¹ per cm³ that give the coefficient the carriers' own sign, and leave the Fermi level within 0.5 eV of the gap. At 300 K its coefficient is under 100 μV/K in size, so the carriers' own conduction of heat would leave a poor thermoelectric."]}, "run_times": {"this_property": ["r²SCAN single point, 2 runs (6 atoms): 5 s (75 k-points) and 12 s (243 k-points) on 4 vCPUs (Intel Xeon 6975P-C).", "r²SCAN single point with band energies, 3 runs (6 atoms, 100 k-points): from 8 s (bands at 3 k-points) to 18 s (bands at 65 k-points) on 4 vCPUs (Intel Xeon), summing to 43 s.", "r²SCAN+SOC single point with band energies, 5 runs (6 atoms, 100 k-points): from 17 s (bands at 30 k-points) to 34 s (bands at 87 k-points) on 16 vCPUs, summing to 2.2 min.", "r²SCAN+SOC single point with band energies, 2 runs (6 atoms, 100 k-points): 27 s (bands at 6 k-points) and 38 s (bands at 12 k-points) on 4 vCPUs (AMD EPYC).", "Gaussian-process model of a hybrid's correction to the bands, 4 runs: 1 to 2 s each on 4 vCPUs (AMD EPYC), summing to 6 s.", "HSE06+SOC single point with band energies, 3 runs (6 atoms, 25 k-points, light settings): from 2.1 min (bands at 14 k-points) to 2.8 min (bands at 18 k-points) on 16 vCPUs (AMD EPYC), summing to 7.0 min.", "BoltzTraP2, band interpolation and Boltzmann transport, 4 runs (6 atoms, 8 bands): from 26 s to 46 s (both of those: 314 irreducible k-points) on 4 vCPUs (AMD EPYC), summing to 2.1 min.", "BoltzTraP2, band interpolation and search for valleys (6 atoms, 8 bands, 128 irreducible k-points): 12 s on 4 vCPUs (AMD EPYC).", "Together these used 2.8 vCPU-hours."]}}